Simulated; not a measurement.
{"formula": "OsP4", "space_group": "P-1", "property": "large polarons", "method": {"name": "r²SCAN, by Fröhlich's model and Feynman's solution of it, from the band masses, the Born charges and the vibrations at Γ", "program": "dft", "known_error": "In our tests on six simple semiconductors and halides, the electrons' coupling lay within 20% of the value that follows from measurements in five (listed by Devreese, arXiv:cond-mat/0004497) and was half of it in CuCl (whose measured phonon we took from memory), and holes, edges of d or f bands and compounds of Pb, Bi or Po weren't tested."}, "notes": ["Spin–orbit coupling is left out. Where an edge is made of the levels of Os, other than s levels, it can change that carrier's mass severalfold, and the other values change with the mass.", "Masses are in electron masses, at the polar phonons' energy from each band edge, and α is the Fröhlich coupling. The model leaves out short-range forces, which can trap a carrier whatever its α.", "Here k is in the reciprocal vectors of the cell that is given.", "The remaining notes are on the crystal's structure and ground state.", "The gap in r²SCAN is typically 20 to 30% too narrow, by our tests."], "caution": "Some of these results are doubtful; see the notes after them.", "structure": {"cell": {"a": 4.735, "b": 7.177, "c": 7.567, "alpha": 111.22, "beta": 90.36, "gamma": 100.45}, "sites": [["Os", "1a", 0, 0, 0], ["Os", "2i", 0.0594, 0.6281, 0.3284], ["P", "2i", 0.1788, 0.1615, 0.7849], ["P", "2i", 0.2057, 0.7037, 0.8767], ["P", "2i", 0.2724, 0.4271, 0.4509], ["P", "2i", 0.3412, 0.9138, 0.5611], ["P", "2i", 0.3915, 0.1701, 0.2311], ["P", "2i", 0.4008, 0.6334, 0.1007]], "relaxed_in": "r²SCAN", "starting_structure": "a calculated one from the Materials Project"}, "values": {"electron_frohlich_coupling": null, "electron_polaron_binding_meV": null, "electron_polaron_mass_m_e": null, "hole_frohlich_coupling": null, "hole_polaron_binding_meV": null, "hole_polaron_mass_m_e": null, "mean_longitudinal_polar_phonon_meV": 36}, "ground_state": {"method": "r²SCAN", "program": "dft", "energy_above_hull_meV_per_atom": 0, "magnetic_order": "none"}, "notes_on_the_results": {"notes": ["ε∞ is 14.81 and ε₀ is 18.9, and 1/ε∞ − 1/ε₀, as a mean over directions, is 0.0146. The longitudinal polar modes that screen most lie between 30 and 44 meV.", "Electrons, at Γ: the conductivity mass is 0.72, and α uses ⟨√m⟩² = 0.85. Summed over the polar modes, α is 0.26, and with a mean phonon of 36 meV the length √(ħ/2mω) is 11.1 Å. The polaron is bound by 9.6 meV, and its mass is 0.76. With the band's anisotropy, the coupling is taken to add to the polaron's mass as α = 0.33 would in a round band. By direction and band, the masses run from about 0.40 to 3.3 or more, so one mass stands for them only roughly. None of these numbers for the electrons counts as a value, since in r²SCAN another valley at a point near k = (−0.17, 0.07, 0.39), or a flat stretch of the band, lies within 0.05 eV of their edge, and the model leaves that out.", "Holes, at a point near k = (−0.22, 0.37, 0.19): the conductivity mass is 0.56, and α uses ⟨√m⟩² = 0.62. Summed over the polar modes, α is 0.23, and with a mean phonon of 36 meV the length √(ħ/2mω) is 13.0 Å. The polaron is bound by 8.2 meV, and its mass is 0.59. With the band's anisotropy, the coupling is taken to add to the polaron's mass as α = 0.25 would in a round band. By direction and band, the masses run from about 0.31 to 1.2 or more, so one mass stands for them only roughly. None of these numbers for the holes counts as a value, since in r²SCAN another valley at a point near k = (0.32, 0, −0.01), or a flat stretch of the band, lies within 0.05 eV of their edge, and the model leaves that out.", "With so narrow a calculated gap, ε∞ and a light band's mass can be far off, and the polarons' values with them."]}, "run_times": {"this_property": ["r²SCAN DFPT Γ-point phonons, permittivity and Born charges with their ground state (15 atoms, 72 k-points, further k-points of its own for the field's response): 1.7 min on 16 vCPUs (AMD EPYC).", "r²SCAN single point with band energies, 3 runs (15 atoms, 45 k-points): from 7 s (bands at 45 k-points) to 16 s (bands at 393 k-points) on 16 vCPUs (AMD EPYC), summing to 33 s.", "r²SCAN single point with band energies, 6 runs (15 atoms, 45 k-points): from 9 s (bands at 1 k-point) to 14 s (bands at 30 k-points) on 4 vCPUs (AMD EPYC), summing to 71 s.", "Together these used 40 vCPU-minutes."]}}